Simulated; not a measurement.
{"formula": "ScTaN2", "space_group": "P6_3/mmc", "property": "surface energy and work function", "of": {"face": "(0 0 0 1)", "termination": "half a plane of Sc, with N at 1.32 Å beneath it as cut"}, "method": {"name": "r²SCAN on a slab", "program": "dft", "known_error": "In our r²SCAN tests, work functions were 0.2 eV too low on average and up to 0.7 (37 faces of 16 crystals), and five elements' mean surface energies within 21% of measurement; compounds' are untested."}, "notes": ["The surface stress is rough: in our test on one face of a metal, it went from 0.8 to 1.9 N/m with the mesh and the thickness.", "The cut leaves half of one plane on each side, and a face that ends in a whole plane can have very different values.", "The cut breaks 37.0 Sc–N (2.20 Å), 37.0 Sc–Ta (3.18 Å) and 24.7 Sc–Sc (3.06 Å) bonds per nm², for the two new faces together.", "The slab is bare and stoichiometric. A learned potential (PET-OMat) chose its cut and starting positions, from which r²SCAN relaxed it. A reconstruction may have been missed, and no other thickness was tried.", "The values leave out spin–orbit coupling."], "caution": "The crystal's structure or ground state is in some doubt; see the notes after the results.", "structure": {"cell": {"a": 3.058, "c": 10.591}, "sites": [["Sc", "2a", 0, 0, 0], ["Ta", "2c", "1/3", "2/3", 0.25], ["N", "4f", "1/3", "2/3", 0.6241]], "relaxed_in": "r²SCAN", "starting_structure": "a calculated one from the Materials Project", "slab": {"atoms": 16, "thickness_A": 10.6, "surface_cell": {"a": 3.06, "b": 5.3, "gamma": 90.0}}}, "values": {"surface_energy_J_per_m2": 3.19, "work_function_eV": 3.47, "tensile_surface_stress_averaged_over_directions_N_per_m": 0.3, "outer_atoms_move_out_from_slab_middle_A": {"Sc": -0.29}}, "ground_state": {"method": "r²SCAN", "program": "dft", "energy_above_hull_meV_per_atom": 0, "magnetic_order": "none"}, "notes_on_the_results": {"notes": ["The remaining notes are on the crystal's structure and ground state.", "The ground state's bands, in r²SCAN, touch or overlap only slightly, and that functional can close a real gap."]}, "run_times": {"this_property": ["The learned potential PET-OMat, first guess at the structure, which DFT may not use (8 atoms): 14 s on 4 vCPUs (AMD EPYC).", "The learned potential PET-OMat, screening and relaxations of candidate slabs, 3 runs (at most 112 atoms): from 26 s (1 face) to 2.0 min (15 faces) on 16 vCPUs, summing to 3.5 min.", "r²SCAN relaxation in a fixed cell (32 atoms, 48 k-points, cell with vacuum, 5 steps): 29 s on 16 vCPUs (Intel Xeon).", "r²SCAN relaxation in a fixed cell (16 atoms, 84 k-points, cell with vacuum, 6 steps): 28 s on 4 vCPUs (Intel Xeon 6975P-C).", "r²SCAN single point, 6 runs: from 35 s (16 atoms, 198 k-points, cell with vacuum) to 2.4 min (16 atoms, 1,404 k-points) on 4 vCPUs, summing to 7.0 min.", "r²SCAN relaxation in a fixed cell, 2 runs (cell with vacuum): 96 s (32 atoms, 48 k-points, 6 steps) and 1.9 min (64 atoms, 24 k-points, 7 steps) on 16 vCPUs (Intel Xeon).", "r²SCAN single point, 2 runs (cell with vacuum): 1.7 min (32 atoms, 90 k-points) and 3.1 min (64 atoms, 54 k-points) on 16 vCPUs (Intel Xeon).", "Together these used 3.8 vCPU-hours.", "These runs were for 4 cuts of its faces together."]}}